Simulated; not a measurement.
{"formula": "Ti3B2", "space_group": "P4/mbm", "property": "orbital make-up of the electronic states", "method": {"name": "r²SCAN, with Löwdin's projections of the states", "program": "our DFT code", "known_error": "In our tests on 61 crystals, our DFT code and VASP agreed within 0.05 eV on a centre and 1 point on a share nine times in ten, but another choice of orbitals often changes a share by 10 to 60% of itself, and typically moves a centre by 0.1 eV, or by 0.3 for an early metal's d and 0.7 for a metal's p."}, "notes": ["Our DFT code projects the states on free atoms' orbitals, made orthogonal by Löwdin's method, and our own script averages over energy, so counts and shares are approximate.", "A shell's centre is the mean energy of the middle 80% of its filled states, over all its element's atoms, and its marks are the means around their 10% and 90% points. Its count includes its share of the bonds, so a formally empty shell has one too.", "Energies are from the Fermi level, and states are counted down to −17 eV. A shell may have gaps between its marks, so its centre is a mean and needn't be a level. Weight in a distant band can pull a mark far out, and the centre too.", "Densities of states are of both spins, and are converged to about 5%, except beside narrow peaks and in dips. Those at the Fermi level are averaged over about 0.1 eV, so beside a steep edge they take in its tail.", "The rest of the states lies in shells that aren't named, such as most elements' outer s, or in no orbital, as between the atoms. Most metals' empty p shells aren't projected on, so their neighbours' counts and shares take in part of that weight.", "The remaining notes are on the crystal's structure and ground state.", "r²SCAN can give a metal moments that are too large, or that the real one lacks, and can choose the wrong order."], "structure": {"cell": {"a": 6.048, "c": 3.235}, "sites": [["Ti", "2a", 0, 0, 0], ["Ti", "4h", 0.1791, 0.6791, 0.5], ["B", "4g", 0.3968, 0.8968, 0]], "relaxed_in": "r²SCAN", "starting_structure": "a calculated one from the Open Quantum Materials Database"}, "values": {"filled_shells": {"Ti 3d": {"electrons_per_atom": 2.8, "centre_eV": -1.58, "lower_mark_eV": -4.6, "upper_mark_eV": -0.3}, "B 2p": {"electrons_per_atom": 2.7, "centre_eV": -2.82, "lower_mark_eV": -6.1, "upper_mark_eV": -1.0}}, "states_at_the_fermi_level_per_eV_per_atom": 0.52, "mean_states_per_eV_per_atom_in_ranges_from_the_fermi_level": {"−1.5 to 0 eV": 0.82, "−0.3 to 0 eV": 0.53, "0 to 0.3 eV": 0.58, "0 to 1.5 eV": 0.51}, "shares_at_the_fermi_level_percent": {"Ti 3d": 83, "B 2p": 10, "the rest": 7}, "states_at_the_fermi_level_per_eV_per_atom_of_its_element": {"Ti 3d": 0.72, "B 2p": 0.13}}, "ground_state": {"method": "r²SCAN", "program": "our DFT code", "energy_above_hull_meV_per_atom": 77, "magnetic_order": "antiferromagnetic"}, "notes_on_the_results": {"notes": ["Within 1.5 eV of the Fermi level the density of states, per eV and atom and averaged over about 0.1 eV, is highest (1.11) at −1.10 eV. It stays above half of that from −2.48 to −0.18 eV, which reaches beyond those 1.5 eV. Within 1.5 eV of the Fermi level it is lowest (0.30) at the upper end of that range."]}, "run_times": {"this_property": ["Our DFT code, r²SCAN single point with density of states (20 atoms, 6×6×6 k-mesh, 1,210-point k-mesh for the density of states, spin-polarised): 33 s on 16 vCPUs (AMD EPYC)."]}}